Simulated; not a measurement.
{"subject": "Segregation of Ru in place of Si to the coincidence interface of tetragonal MoSi2(110) with Ti-terminated TiN(111)", "series": ["Guests in place of Si at the coincidence interface of tetragonal MoSi2(110) with Ti-terminated TiN(111), in which the guest changes", "Ru in place of Si at the interfaces of MoSi2 (C11b), in which the other material or the faces that meet changes"], "method": "Plane-wave PAW r²SCAN in our DFT code, at a cutoff of 510 eV, with no spin–orbit coupling, zero-point energy or entropy. The periodic cell has 135 sites and one guest for every 0.71 nm² of the interface, 9.0 Å from its images. Its size is fixed, and its second interface, whose atoms are held, is 13.6 Å away across the MoSi2. The learned potential PET-MAD proposed forms at the interface from 63 starts. r²SCAN relaxed 6 of those forms, mostly the likeliest to be lowest. The perfect crystal, in a cell of 81 sites, was searched likewise. Throughout, the perfect crystal included, the guest replaces one Si atom. It may prefer another sort of site, which isn't compared here. A guest beside a vacancy wasn't tried, and a large one may lie lower there. Nor was it tried on the sites of the TiN or inside that, where it may lie lower. Relaxations ran to 0.015 eV/Å, looser than the program's default, on 6 k-points with a Gaussian smearing of 0.25 eV. Each energy is a single point on 35 k-points, at a smearing of 0.15 eV, with a search for lower electronic states, extrapolated to no smearing. In those the program solves a few k-points and interpolates to the rest, which isn't its default, and the search's trials take a coarser mesh. The other cells' meshes are about as dense. The other methods are such single points on r²SCAN's lowest structures, scaled to their own volume of MoSi2: PBEsol (480 eV, lengths × 0.9978) and RPBE (480 eV, lengths × 1.0101). Neighbours are an element's atoms up to 1.25 times as far as its nearest. A segregation energy is a form's energy less that of the guest's lowest form in the perfect crystal, so a negative one means that the interface binds it. The perfect crystal's lowest form was also relaxed in r²SCAN in a cell of 432 sites. That changes its lowest energy by -0.01 eV in r²SCAN, +0.01 eV in PBEsol and +0.00 eV in RPBE, and the segregation energies count from there. Whether the guest would dissolve or precipitate isn't tested.", "known_errors": "In our tests on 6 cases at interfaces, twice the area moved the lowest segregation energy by 0.04 eV on average (8% of the mean size, and at most 0.11 eV), and the change in the work of separation by 0.07 eV on average (8% of the mean size, and at most 0.18 eV). Harder searches on other potentials found a form over 0.05 eV lower, in the bulk or at the interface, in none of 20 random cases, and on the faces in 4 of 20. None of those tests had a compound wire or SiO2. In MoSi2 and WSi2 a defect's energy can converge slowly with the cell's size. So a weak binding's sign may differ at a lower coverage. ", "lab_check": "Too few measurements could be compared to pass or fail our segregation energies at interfaces. Against the only one, a loosely measured enthalpy at Al's interface with Al₂O₃, r²SCAN bound the guest too weakly, by 57% of the measured size.", "clean_interface": {"method": "r²SCAN", "surface_cells_of_wire_and_partner": [4, 9], "angle_between_their_shortest_lattice_vectors_deg": 0.1, "wire_strain_percent": 0, "partner_principal_strains_percent": [0.9, 0.6], "wire_thickness_A": 13.6, "partner_thickness_A": 9.6, "wire_atoms_in_a_full_layer": 12, "wire_atoms_added_at_the_interface": 0, "wires_outer_layers": [{"atoms": 12, "spacing_from_the_partners_first_layer_A": 2.34}], "pairs_across_the_interface": {"Mo-N": {"shortest_A": 3.6}, "Mo-Ti": {"shortest_A": 2.52, "within_3.77_A": {"pairs_per_nm2": 24.0, "mean_A": 3.26}}, "Si-N": {"shortest_A": 3.49}, "Si-Ti": {"shortest_A": 2.47, "within_3.25_A": {"pairs_per_nm2": 19.8, "mean_A": 2.66}}}, "work_of_separation_J_m2": 4.33, "work_of_parting_one_layer_within_the_wire_J_m2": 3.93, "found_by": "learned potentials' searches over translations and the number of the wire's formula units, with the lowest forms relaxed in r²SCAN. The orientation and termination were chosen, and the interface was kept sharp."}, "doubts": ["Some of these results are doubtful; see the notes after them."], "in_the_perfect_crystal": [{"form": "in place of Si", "r²SCAN": {"site_without_the_guest": {"neighbours": "9 Si at a mean 2.88 Å and 5 Mo at a mean 2.60 Å", "Voronoi_volume_A3": 13.4}, "guest_to_neighbours_A": {"Mo": [2.49, 2.73, 2.73, 2.73, 2.73], "Si": [2.53, 2.53, 2.53, 2.53, 2.71]}, "guest_Voronoi_volume_A3": 13.4, "largest_move_of_the_host_A": 0.06, "guest_Bader_charge_e": -0.48, "guest_Hirshfeld_moment_muB": 0.0}, "PBEsol": {"guest_Hirshfeld_moment_muB": 0.0}, "RPBE": {"guest_Hirshfeld_moment_muB": 0.0}}], "at_the_interface": [{"form": "in place of Si, 1.1 Å from the plane", "such_places_per_nm2": 1.41, "r²SCAN": {"site_without_the_guest": {"neighbours": "4 Si at a mean 2.66 Å, 4 Mo at a mean 2.63 Å and 3 Ti at a mean 2.88 Å", "Voronoi_volume_A3": 14.2}, "guest_off_that_site_A": 0.34, "guest_to_neighbours_A": {"Mo": [2.55, 2.66, 2.66, 3.0], "Ti": [2.58, 2.58, 3.18], "Si": [2.6, 2.6, 2.71, 2.8], "N": [3.3, 4.0, 4.0]}, "guest_Voronoi_volume_A3": 14.4, "largest_move_of_the_host_A": 0.15, "guest_Bader_charge_e": -0.89, "guest_Hirshfeld_moment_muB": 0.0, "segregation_energy_eV": -2.66}, "PBEsol": {"guest_Hirshfeld_moment_muB": 0.0}, "RPBE": {"guest_Hirshfeld_moment_muB": 0.0}}, {"form": "in place of Si, 1.1 Å from the plane (the roomiest site)", "such_places_per_nm2": 1.41, "r²SCAN": {"site_without_the_guest": {"neighbours": "4 Mo at a mean 2.62 Å, 6 Si at a mean 2.85 Å, 3 Ti at a mean 2.91 Å and 3 N at a mean 3.94 Å", "Voronoi_volume_A3": 14.2}, "guest_off_that_site_A": 0.31, "guest_to_neighbours_A": {"Mo": [2.53, 2.66, 2.66, 2.99], "Ti": [2.56, 2.56], "Si": [2.62, 2.62, 2.72, 2.8], "N": [3.36, 3.89, 3.89]}, "guest_Voronoi_volume_A3": 14.4, "largest_move_of_the_host_A": 0.11, "guest_Bader_charge_e": -0.89, "guest_Hirshfeld_moment_muB": 0.0, "segregation_energy_eV": -2.62}}, {"form": "in place of Si, 1.1 Å from the plane", "such_places_per_nm2": 2.82, "r²SCAN": {"site_without_the_guest": {"neighbours": "4 Mo at a mean 2.62 Å, 5 Si at a mean 2.76 Å, 2 Ti at a mean 2.71 Å and 3 N at a mean 3.94 Å", "Voronoi_volume_A3": 14.2}, "guest_off_that_site_A": 0.36, "guest_to_neighbours_A": {"Ti": [2.51, 2.52], "Si": [2.56, 2.6, 2.67, 2.93], "Mo": [2.65, 2.68, 2.68, 3.0], "N": [3.3, 3.82, 3.82]}, "guest_Voronoi_volume_A3": 14.4, "largest_move_of_the_host_A": 0.17, "guest_Bader_charge_e": -0.94, "guest_Hirshfeld_moment_muB": 0.0, "segregation_energy_eV": -2.45}}, {"form": "in place of Si, 1.1 Å from the plane", "such_places_per_nm2": 2.82, "r²SCAN": {"site_without_the_guest": {"neighbours": "4 Si at a mean 2.64 Å, 4 Mo at a mean 2.63 Å and 3 Ti at a mean 2.89 Å", "Voronoi_volume_A3": 14.1}, "guest_off_that_site_A": 0.37, "guest_to_neighbours_A": {"Ti": [2.51, 2.54, 3.11], "Si": [2.53, 2.58, 2.64, 2.93], "Mo": [2.66, 2.69, 2.69, 3.0], "N": [3.25, 3.93, 3.94]}, "guest_Voronoi_volume_A3": 14.3, "largest_move_of_the_host_A": 0.22, "guest_Bader_charge_e": -0.94, "guest_Hirshfeld_moment_muB": 0.0, "segregation_energy_eV": -2.44}}, {"form": "in place of Si, 1.4 Å from the plane", "such_places_per_nm2": 1.41, "r²SCAN": {"site_without_the_guest": {"neighbours": "4 Mo at a mean 2.57 Å, 6 Si at a mean 2.72 Å and 1 Ti at a mean 2.47 Å", "Voronoi_volume_A3": 13.1}, "guest_off_that_site_A": 0.59, "guest_to_neighbours_A": {"Ti": [2.22], "Mo": [2.52, 2.79, 2.79, 2.99], "Si": [2.56, 2.56, 2.68, 2.84]}, "guest_Voronoi_volume_A3": 14.7, "largest_move_of_the_host_A": 0.28, "guest_Bader_charge_e": -0.75, "guest_Hirshfeld_moment_muB": 0.0, "segregation_energy_eV": -1.64}}, {"form": "in place of Si, 0.8 Å from the plane (the tightest site)", "such_places_per_nm2": 1.41, "r²SCAN": {"site_without_the_guest": {"neighbours": "4 Mo at a mean 2.58 Å, 6 Si at a mean 2.70 Å and 1 Ti at a mean 2.47 Å", "Voronoi_volume_A3": 12.9}, "guest_off_that_site_A": 0.65, "guest_to_neighbours_A": {"Ti": [2.22], "Si": [2.46, 2.6, 2.63, 2.83], "Mo": [2.55, 2.72, 2.9, 2.99]}, "guest_Voronoi_volume_A3": 14.5, "largest_move_of_the_host_A": 0.3, "guest_Bader_charge_e": -0.77, "guest_Hirshfeld_moment_muB": 0.0, "segregation_energy_eV": -1.54}}], "lowest_form": {"segregation_energy_eV": {"r²SCAN": -2.66, "PBEsol": -2.52, "RPBE": -2.39}, "agreement": "The methods agree on the sign. In r²SCAN, PBEsol and RPBE the interface binds the guest. They span 0.27 eV, or 10% of the largest.", "second_code": "On the same structures and the relaxations' k-points, VASP's r²SCAN differs from our DFT code's by -0.001 eV, or 0.0% of the value."}, "cohesion": {"method": "The cell is parted between its two materials by 13 Å of vacuum, with a dipole correction, and relaxed. The change in the work of separation is the guest's energy on the faces less that in its lowest form at the interface (Rice and Wang's measure), so a positive one strengthens it and a negative one embrittles it. This is ideal brittle parting, with no plasticity, and it matters only as far as the guest gathers there. r²SCAN relaxed 2 of the potential's forms on the faces. The two materials stay joined at the cell's second interface.", "lab_check": "This sort missed its lab check, of the sign of a guest's effect on adhesion. With the guest in the lowest form that counted on either face, r²SCAN (in some cases r²SCAN+rVV10) had the right sign in 12 of 13 cases where it lowers a measured adhesion, and in 6 of 11 where it raises one (3 of 11 before we found values on oxides' faces unsound, and stopped counting them). With the guest kept on the wire's face those were 9 of 13 and 9 of 11. Most of the measurements are loose, and a bare face can be far more reactive than a real one.", "doubts": ["Some of these results are doubtful; see the notes after them."], "with_the_guest_on_the_face_of_the_wire": {"form": "in place of Si, 0.2 Å beyond the outermost plane of the face of MoSi2", "r²SCAN": {"site_without_the_guest": {"neighbours": "4 Si at a mean 2.61 Å and 4 Mo at a mean 2.61 Å"}, "guest_to_neighbours_A": {"Si": [2.57, 2.64, 2.64, 2.72], "Mo": [2.57, 2.57, 2.59, 2.77]}, "largest_move_of_the_host_A": 0.07, "guest_Bader_charge_e": -0.37, "guest_Hirshfeld_moment_muB": 0.46, "change_in_work_function_eV": 0.36, "segregation_energy_eV": -3.38}, "PBEsol": {"guest_Hirshfeld_moment_muB": 0.0}, "RPBE": {"guest_Hirshfeld_moment_muB": 0.0}, "change_in_work_of_separation_eV_per_guest": {"r²SCAN": -0.72, "PBEsol": -0.63, "RPBE": -0.71}, "at_this_coverage": {"r²SCAN": {"J_m2": -0.16, "percent_of_the_clean_work": -3.8}}, "agreement": "The methods agree on the sign. In r²SCAN, PBEsol and RPBE it lowers the work of separation of the interface. They span 0.09 eV, or 12% of the largest."}, "with_the_guest_on_the_face_of_the_other_material": {"form": "1.8 Å beyond the outermost plane of the face of TiN, with one Si site left empty on the other face", "r²SCAN": {"site_without_the_guest": {"neighbours": "4 Si at a mean 2.61 Å and 4 Mo at a mean 2.61 Å"}, "guest_to_neighbours_A": {"Ti": [2.38, 2.38, 2.4]}, "largest_move_of_the_host_A": 0.11, "guest_Bader_charge_e": -1.21, "guest_Hirshfeld_moment_muB": 0.11, "change_in_work_function_eV": -0.26, "segregation_energy_eV": -2.2}, "PBEsol": {"guest_Hirshfeld_moment_muB": 0.04}, "RPBE": {"guest_Hirshfeld_moment_muB": 0.06}, "change_in_work_of_separation_eV_per_guest": {"r²SCAN": 0.45, "PBEsol": 0.88, "RPBE": 0.26}, "at_this_coverage": {"r²SCAN": {"J_m2": 0.1, "percent_of_the_clean_work": 2.4}}, "agreement": "The methods agree on the sign. In r²SCAN, PBEsol and RPBE it raises the work of this parting, which isn't the easiest. They span 0.62 eV, or 70% of the largest."}, "notes_on_the_results": {"doubts": ["In r²SCAN, PBEsol and RPBE, on the faces, the cell without the guest is magnetic, and the guest can change its moments.", "The clean MoSi2 parts more easily within itself, so this isn't where the joint would break, and its own atoms may also gain by staying on the other face."]}}, "structure": {"about": "The lowest form at the interface, relaxed in r²SCAN, in Å, from the guest outwards. The interface is normal to z.", "cell": [[9.035, 0.0, 0.0], [4.496, 7.837, 0.0], [1.122, 0.65, 23.159]], "atoms": "Ru 0.00 0.00 0.00; Mo 2.19 1.26 -0.39; Ti 0.58 -1.42 2.07; Ti -0.94 1.21 2.07; Si -0.11 2.58 -0.25; Si 2.19 -1.38 -0.26; Mo -2.32 1.24 -0.38; Mo -0.08 -2.63 -0.38; Si -2.29 -1.33 -0.58; Si 1.02 0.59 -2.54; Mo -1.21 -0.70 -2.65; Ti 2.01 1.17 2.16; N 0.55 0.32 3.24; Ti -2.43 -1.41 1.90; Si -1.21 1.89 -2.59; Si 1.04 -2.00 -2.59; N -0.93 -2.28 3.14; N -2.45 0.33 3.14; Mo 1.04 3.22 -2.59; Mo 3.31 -0.70 -2.59; Si -3.47 0.60 -2.59; Si -1.20 -3.32 -2.59; Ti 3.61 -1.38 2.05; Ti 0.60 3.83 2.05; N 2.11 -2.28 3.15; N -0.93 2.97 3.15; Ti -0.92 -0.53 4.38; Si -4.56 -0.14 -0.23; Si -2.39 -3.89 -0.23; Si 3.29 1.91 -2.58; N 3.59 0.34 3.18; N 2.08 2.95 3.18; Si -3.49 -2.02 -2.64; Si -0.10 -0.06 -4.87; Ti 2.09 -0.54 4.40; Ti 0.57 2.08 4.40; Si 4.48 2.60 -0.26; Mo -4.63 -2.68 -0.40; Ti 0.60 -3.16 4.32; Ti -2.44 2.10 4.32; Mo 2.16 1.25 -4.85; Si -0.09 2.56 -4.85; Si 2.17 -1.35 -4.85; N -3.92 -2.27 3.15; Mo -2.36 1.25 -4.87; Mo -0.09 -2.67 -4.87; Ti 5.05 1.22 1.97; Ti 3.57 3.78 1.97; Si -2.34 -1.36 -4.87; N 0.58 -1.40 5.61; N -0.93 1.20 5.61; Ti -3.93 -0.53 4.36; Ti -2.42 -3.14 4.36; Ti 3.60 2.09 4.37; N 2.10 1.22 5.64; N -2.42 -1.40 5.61; N 5.08 2.94 3.15; Si -4.63 -0.06 -4.86; Si -2.36 -3.99 -4.86; N 3.63 -1.39 5.61; N 0.59 3.84 5.61; Mo 5.53 3.20 -2.61; Ti 0.61 0.35 6.88; Si 4.42 2.56 -4.87; Si -5.71 -3.31 -2.64; Si 1.03 0.60 -7.11; Mo -4.62 -2.67 -4.87; Mo -1.24 -0.72 -7.12; Ti -0.90 -2.27 6.85; Ti -2.41 0.35 6.85; Ti 2.12 -2.25 6.80; Ti -0.90 2.96 6.80; Si 1.01 -2.04 -7.13; Si -1.27 1.89 -7.13; Ti -5.43 -3.15 4.32; N 5.11 1.20 5.60; N 3.58 3.83 5.60; Si 6.69 3.88 -0.55; Ti 3.60 0.35 6.89; Ti 2.10 2.95 6.89; Ti 6.56 3.80 1.92; Mo 1.01 3.20 -7.12; Mo 3.28 -0.72 -7.12; Si -1.22 -3.33 -7.13; Si -3.49 0.60 -7.13; Si 3.26 1.89 -7.12; N -0.90 -0.52 8.06; Si -3.51 -2.04 -7.12; Ti -3.91 -2.27 6.85; N 2.11 -0.52 8.06; N 0.60 2.10 8.06; N 0.60 -3.12 8.00; N -2.41 2.07 8.00; N -2.40 -3.13 8.07; N -3.91 -0.52 8.07; Ti 5.09 2.95 6.80; N 3.62 2.10 8.06; Ti 0.62 -1.41 9.16; Ti -0.91 1.24 9.16; Si -6.89 -3.99 -4.88; Si -0.15 -0.09 -9.33; N 6.60 3.82 5.57; Mo 5.52 3.20 -7.14; Ti 2.12 1.23 9.27; Mo 2.14 1.24 -9.37; Ti -2.41 -1.40 9.29; Si -2.36 -1.37 -9.33; Si 2.14 -1.38 -9.39; Si -0.13 2.54 -9.39; Si -5.75 -3.33 -7.12; Mo -2.39 1.24 -9.40; Mo -0.12 -2.69 -9.40; Ti 3.60 -1.42 9.20; Ti 0.56 3.83 9.20; N -5.39 -3.12 7.99; Si -2.38 -4.00 -9.40; Si -4.65 -0.07 -9.40; Ti 5.13 1.25 9.21; Ti 3.64 3.83 9.21; Si 4.39 2.55 -9.44; Mo -4.65 -2.70 -9.36; Si 0.97 0.56 -11.42; Mo -1.26 -0.73 -11.58; Si 2.08 -1.36 11.44; Si -0.14 2.49 11.44; Si -0.18 -2.63 11.41; Si -2.38 1.15 11.41; Ti 6.61 3.83 8.97; Si -3.51 -2.03 -11.40; Mo 4.36 -0.08 11.56; Mo 2.10 3.83 11.56; Si -6.90 -4.00 -9.45; Si 4.33 2.51 11.45; Si -4.59 -2.66 11.42; Mo 6.62 3.83 11.49"}, "notes_on_the_results": {"doubts": ["In the perfect crystal's larger cell, r²SCAN's final single point has forces of up to 0.28 eV/Å, so that form may lie somewhat lower."]}, "run_times": ["relaxations with the learned potential PET-MAD, which propose the guest's sites, 3 runs (81 to 135 atoms): 53 to 286 s each on 16 vCPUs (AMD EPYC).", "r²SCAN relaxation in our DFT code, 11 runs (81 to 135 atoms): 67 to 742 s each on 8 vCPUs (AMD EPYC, AMD EPYC 9755, Intel Xeon).", "r²SCAN single point, with a search for lower electronic states, in our DFT code, 4 runs (81 atoms): 231 to 616 s each on 8 vCPUs (AMD EPYC, Intel Xeon).", "PBEsol stresses of the perfect crystal, for its lattice, in our DFT code (3 atoms): 20 s on 16 vCPUs (AMD EPYC).", "PBEsol single point, with a search for lower electronic states, in our DFT code, 4 runs (81 atoms): 105 to 335 s each on 8 vCPUs (AMD EPYC, Intel Xeon).", "RPBE stresses of the perfect crystal, for its lattice, in our DFT code (3 atoms): 19 s on 16 vCPUs (AMD EPYC).", "RPBE single point, with a search for lower electronic states, in our DFT code, 4 runs (81 atoms): 97 to 214 s each on 8 vCPUs (AMD EPYC, Intel Xeon).", "r²SCAN single point, with a search for lower electronic states, in our DFT code, 2 runs (135 atoms): 37 to 137 s each on one H200.", "r²SCAN single point, with a search for lower electronic states, in our DFT code, 6 runs (135 atoms): 437 to 2,055 s each on 16 vCPUs (AMD EPYC, Intel Xeon).", "PBEsol single point, with a search for lower electronic states, in our DFT code (135 atoms): 467 s on 16 vCPUs (Intel Xeon).", "PBEsol single point, with a search for lower electronic states, in our DFT code, 2 runs (135 atoms): 19 to 51 s each on one H200.", "RPBE single point, with a search for lower electronic states, in our DFT code (135 atoms): 361 s on 16 vCPUs (AMD EPYC).", "RPBE single point, with a search for lower electronic states, in our DFT code, 6 runs (135 to 432 atoms): 21 to 55 s each on one H100.", "r²SCAN relaxation in our DFT code (135 atoms): 44 s on one H200.", "r²SCAN relaxation in our DFT code, 3 runs (135 atoms): 519 to 2,964 s each on 16 vCPUs (AMD EPYC, Intel Xeon).", "r²SCAN single point, with a search for lower electronic states, in our DFT code, in which at least one calculation stopped for want of memory, 2 runs: 110 to 1,062 s each on 16 vCPUs (AMD EPYC, Intel Xeon).", "r²SCAN single point, with a search for lower electronic states, in our DFT code, 4 runs (135 to 432 atoms): 69 to 195 s each on one H100.", "PBEsol single point, with a search for lower electronic states, in our DFT code, in which at least one calculation stopped for want of memory: 196 s on 16 vCPUs (Intel Xeon).", "PBEsol single point, with a search for lower electronic states, in our DFT code, 4 runs (135 to 432 atoms): 31 to 58 s each on one H100.", "RPBE single point, with a search for lower electronic states, in our DFT code, in which at least one calculation stopped for want of memory: 338 s on 16 vCPUs (AMD EPYC 9755).", "rev-vdW-DF2 stresses of the perfect crystal, for its lattice, in our DFT code (3 atoms): 36 s on 16 vCPUs (Intel Xeon).", "rev-vdW-DF2 single point, with a search for lower electronic states, in our DFT code, 2 runs (81 atoms): 126 to 135 s each on 8 vCPUs (AMD EPYC).", "r²SCAN relaxation in our DFT code (432 atoms): 24 s on one H100.", "rev-vdW-DF2 single point, with a search for lower electronic states, in our DFT code, 2 runs (432 atoms): 25 to 35 s each on one H100."]}